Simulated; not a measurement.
{"formula": "K2WO4", "space_group": "C2/m", "property": "relaxed structure and ground state", "method": {"name": "PBEsol", "program": "dft", "in_general": "The crystal is relaxed with density functional theory in a plane-wave PAW code, using PBEsol, a GGA functional, with spin. DFT starts from a learned potential's guess (PET-MAD or PET-OMat) where that lies near the starting structure, and from the starting structure too where the guess goes far. A few collinear magnetic orders are tried wherever a moment survives, and the relaxation keeps the starting symmetry unless such an order lowers it. All this is at 0 K, for perfectly ordered crystals, without zero-point energy, spin–orbit coupling, a Hubbard U or long-range dispersion forces."}, "structure": {"cell": {"a": 12.323, "b": 6.101, "c": 7.519, "beta": 115.96}, "sites": [["K", "4i", 0.0087, 0, 0.2336], ["K", "4i", 0.3439, 0, 0.2517], ["W", "4i", 0.3243, 0, 0.7736], ["O", "4i", 0.1661, 0, 0.6147], ["O", "4i", 0.4124, 0, 0.6379], ["O", "8j", 0.1421, 0.2613, 0.0746]], "relaxed_in": "PBEsol", "starting_structure": "a measured one from the Crystallography Open Database", "before_relaxation": {"space_group": "C2/m", "cell": {"a": 12.39, "b": 6.105, "c": 7.56, "beta": 115.96}, "sites": [["K", "4i", 0.01, 0, 0.235], ["K", "4i", 0.346, 0, 0.259], ["W", "4i", 0.3245, 0, 0.7725], ["O", "4i", 0.164, 0, 0.623], ["O", "4i", 0.416, 0, 0.649], ["O", "8j", 0.141, 0.261, 0.074]]}}, "values": {"volume_Å3_per_atom": 18.15, "density_g_per_cm3": 4.26, "formation_energy_eV_per_atom": -2.22, "band_gap_eV": 4.57, "least_direct_gap_eV": 4.77, "magnetic_order": "none"}, "measured": ["Measured at an unlisted temperature: a = 12.390 Å, b = 6.105 Å, c = 7.560 Å and β = 115.96° (Koster et al., Acta Crystallographica B 25, 1704, 1969; COD 2107025). The relaxed volume is 1.1% smaller. In the measured cell, the relaxed fractional coordinates put every atom within 0.08 Å of its measured place."], "notes_on_the_results": {"notes": ["Relaxed K₂WO₄: space group C2/m, 14 atoms in the primitive cell, 18.15 Å³ per atom, 4.26 g/cm³", "Neighbours: K1 has 8 O at 2.67 to 3.22 Å. K2 has 8 O at 2.65 to 3.23 Å. W has 4 O (2 at 1.78 and 2 at 1.79 Å) [WO₄ tetrahedron]. O1 has 1 W at 1.79 Å and 4 K (1 at 2.67, 1 at 2.85 and 2 at 3.23 Å). O2 has 1 W at 1.79 Å and 4 K (1 at 2.65, 1 at 2.74 and 2 at 3.22 Å). O3 has 1 W at 1.78 Å and 4 K (2 at 2.76, 1 at 2.90 and 1 at 2.92 Å). The shortest K–K distance is 3.42 Å and K–W 3.50 Å.", "Formation energy: −2.220 eV per atom, from bcc K (space group Im-3m), bcc W (space group Im-3m) and O₂ molecules.", "Magnetism: no moments survive from a start with parallel spins.", "Band gap (PBEsol): 4.57 eV, indirect, from the zone-boundary point k = (1, 0, −0.5) to Γ. The least direct gap is 4.77 eV, at Γ. Here k is in the reciprocal axes of the conventional cell."]}, "run_times": {"this_calculation": ["PBEsol single point, 2 runs (14 atoms): 8 s (36 k-points, spin-polarised) and 12 s (180 k-points) on 4 vCPUs (AMD EPYC).", "PBEsol relaxation (14 atoms, 36 k-points, 5 steps): 9 s on 4 vCPUs (AMD EPYC).", "PBEsol single point with band energies, 2 runs (14 atoms, 36 k-points): 4 s (bands at 10 k-points) and 11 s (bands at 89 k-points) on 4 vCPUs (AMD EPYC).", "Together these used 2.9 vCPU-minutes."]}}